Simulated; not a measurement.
{"formula": "TlNpBr5", "space_group": "C2/c", "property": "effective masses", "method": {"name": "r²SCAN+rVV10 without spin–orbit coupling or phonons, as the bare bands' conductivity masses, averaged over each edge's carriers at 300 K", "program": "The DFT code and BoltzTraP2 26.3.1", "known_error": "We have no test on magnets or on bands as narrow as its electrons', whose masses depend strongly on the functional, and whose real carriers often hop as small polarons."}, "notes": ["A carrier's mass is the harmonic mean over directions.", "The distance to the next band is the least at one k-point, among the states within 0.1 eV of the edge.", "The moments are held in their order, which a real crystal may have lost at 300 K. Another order, even of nearly the same energy, can halve or double a heavy mass.", "In reality an actinide's 5f bands are much changed by spin–orbit coupling and by correlation, which are left out, so the figures for any edge that is made of them are only a rough guide.", "Coordinates of k are in the reciprocal axes of the conventional cell.", "The remaining notes are on the crystal's structure and ground state.", "A partly filled 5f shell has several states in r²SCAN, and a calculation can end in one that is up to 0.1 eV per atom above the lowest, with another gap and another ranking of the magnetic orders.", "The ground state's moments on neptunium are the spins alone, without the orbital moments that spin–orbit coupling brings. The real moments on neptunium, and their order, may be quite different, or they may vanish.", "r²SCAN puts the filled 5f levels of neptunium too high and the empty ones too low, so the real gap may be much wider than r²SCAN's, as it was by 1.5 to 2 eV in our tests of three dioxides.", "r²SCAN+rVV10 can choose the wrong magnetic order, or give one to a crystal that really has none."], "caution": "Some of these results are doubtful; see the notes after them.", "structure": {"cell": {"a": 12.228, "b": 7.54, "c": 11.471, "beta": 114.23}, "sites": [["Tl", "4e", 0, 0.4992, 0.25], ["Np", "4a", 0, 0, 0], ["Br", "4e", 0, 0.0479, 0.25], ["Br", "8f", 0.1177, 0.3165, 1.0349], ["Br", "8f", 0.2074, 0.1756, 0.6235]], "relaxed_in": "r²SCAN+rVV10", "starting_structure": "a calculated one from the Alexandria database"}, "values": {"electron_mass_mₑ": 17, "electron_masses_by_direction_mₑ": {"at 2° from c": 9.1, "at 2° from the normal to the bc plane": 27, "along b": 39}, "electron_density_of_states_mass_mₑ": 11, "effective_density_of_conduction_states_at_300_K_per_cm3": 9.2e+20, "conduction_bottom_at": "zone-boundary point k = (1, 0, −0.5)", "distance_to_the_next_conduction_band_of_its_spin_eV": 0.01, "hole_mass_mₑ": 2.9, "hole_masses_by_direction_mₑ": {"along a": 2.1, "normal to the ab plane": 3.4, "along b": 3.7}, "hole_density_of_states_mass_mₑ": 2.9, "effective_density_of_valence_states_at_300_K_per_cm3": 1.2e+20, "valence_top_at": "Γ", "distance_to_the_next_valence_band_of_its_spin_eV": 0.25}, "ground_state": {"method": "r²SCAN+rVV10", "program": "dft", "energy_above_hull_meV_per_atom": 51, "magnetic_order": "antiferromagnetic"}, "notes_on_the_results": {"notes": ["HSE06 puts the conduction bottom at zone-boundary point k = (0.5, 0.5, −0.5), so the electrons' masses may differ from these.", "The gap of these bands, 1.28 eV, is well under HSE06's, 2.52, so their edges may be other states than the real ones, or have other shapes.", "The remaining notes are on the crystal's structure and ground state.", "The crystal's relaxation moved far from the starting structure."]}, "run_times": {"this_property": ["r²SCAN+rVV10 single point with band energies, 5 runs (14 atoms, 84 k-points, spin-polarised): from 4.2 min (bands at 175 k-points) to 11 min (bands at 307 k-points) on 16 vCPUs (Intel Xeon), summing to 37 min.", "BoltzTraP2, band interpolation and Boltzmann transport (14 atoms, 14 bands, 504 irreducible k-points): 6 s on 4 vCPUs (AMD EPYC).", "Together these used 9.9 vCPU-hours."]}}